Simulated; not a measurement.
{"step": "Al(CH3)2Cl* → Al(CH3)Cl* + CH3*", "covered_by": "CH3*, 12 in the cell, or 8.6 a nm²", "face": "Al₃Ti(110)", "about": "Part of a network of reactions for the thermal atomic layer deposition of Al3Ti on itself. The slab was cut from the crystal at rev-vdW-DF2's lattice (a = 3.833, c = 8.610 Å), and is 8.1 Å thick, with its lowest 57% of atoms held and Al outermost. In rev-vdW-DF2 it had the lowest surface energy of 23 endings of 9 low-index faces that aren't polar, each in its smallest cell, at chemical potentials midway between those of the film's equilibria with its two neighbouring solids. In rev-vdW-DF2's tests of this slab with Cl, CO and an adatom, a finer k-mesh than the energies' moved an energy of adsorption by up to 0.03 eV (1.9%), a wider cell (where the site was the same) by 0.007 eV (0.5%), and more held layers by 0.07 eV (4.5%), where the percentages are of those energies' mean size.", "method": "Plane-wave PAW DFT in our DFT code. rev-vdW-DF2 made the structures and vibrations, from starts that learned potentials proposed, and r²SCAN+rVV10, optB88-vdW and RPBE are single points on those structures. optB88-vdW is close kin to rev-vdW-DF2, so their agreement shows little. RPBE has no dispersion, so it binds large fragments too weakly, to the slab and to each other. A star marks what is adsorbed. Energies are electronic, with no zero-point energy unless they say so. PET-MAD ran with D3 dispersion. The slab is Al66Ti18, with its lowest 48 atoms held, in a cell of 1.40 nm² by 25 Å, with a dipole correction. Its k-mesh is 2×2 shifted for structures and 3×3 shifted for energies, which are extrapolated from a Gaussian smearing of 0.2 eV. Each energy had a search for lower electronic states. rev-vdW-DF2's also tested for a magnet, and the other methods have spin only where it found one. In a bond or a structure the slab's atoms are marked (s) and the layer's (l), and z is from the slab's highest atom under the layer alone. Atoms count as bonded within 1.22 times the sum of their covalent radii plus 0.1 Å, and hollows of different stacking aren't told apart. Wavenumbers are with the slab held still, so by the reduced mass the stretch of a bond to one of its atoms is too low, by up to about half where that atom is much the lighter. The layer is held still too, so the stretch of a heavy atom's bond to one of its light atoms can be several times too low. The layer's copies are spectators, and whatever the equation names is added to them. Every structure has that same count, which stay whole on the slab but are arranged anew, and its energy is taken against the layer alone, as its own search arranged it, which needn't be the lowest way. What is added can squeeze the spectators into the rest of a small cell, which can cost more than on a wide face at this coverage. Only a metal atom that is added, bare or in a complex, may bond to spectators, and not if one of its ligands is their like. Any other bond to one counts as another species, and so as another step. Whether such a layer would form, or last at a process's temperature, isn't tested here. Each reactant and product is at its lowest found, in a cell of its own with the whole layer. But Al(CH3)2Cl* was sought by landing the free molecule, so a lower form may lie behind a barrier. A path may pass through such a form, and the values still count from the given one.", "the_layer_alone_in_rev-vdW-DF2": {"copies_by_their_bonds": {"C to 1 Al": 12}}, "search": "The learned potential PET-MAD began 36 scans and 80 guesses with the bonds half made, tried tops in 96 further arrangements of the spectators, and refined the lowest. DFT tried 1 of its lowest paths, and a lower one may exist. Moves between sites, of the spectators too, are taken to be faster than the step.", "known_errors": ["Against 15 barriers of small molecules on Ru, Rh, Ir and NiAl, derived from measurements (three are those of functionals that match molecular beams, one of them RPBE), the mean absolute error was 0.41 eV (46% of the mean size) in rev-vdW-DF2, 0.50 (55%) in r²SCAN+rVV10, 0.35 (39%) in optB88-vdW and 0.16 (18%) in RPBE. On average rev-vdW-DF2 put the 7 from the gas 0.56 eV (77%) too low, the 5 splittings on the surface 0.29 eV (31%) too low and the 3 recombinations 0.28 eV (22%) too high. In rev-vdW-DF2, 29 differences between them of over 0.2 eV (0.87 on average) were 58% off, and 86% had the right sign. So rev-vdW-DF2 missed our pass mark (0.2 eV and 25%, with differences under 50% off and 85% right in sign). RPBE met it. Trends between faces are barely tested. No measured case had a halogen, a precursor or a large ligand, or was on Mo or a silicide.", "In all 26 whole reactions that were checked against tabulated enthalpies (of metal halides, carbonyls and RuO₄), all four methods put the way from the gaseous precursor to the film too far uphill, by a mean 1.6 to 1.9 eV a molecule (47% to 57% of the mean size). Their spread doesn't show this error, and how it's shared among the steps is unknown.", "That check is of clean faces. Among spectators only two values were checked, water's binding among O on Ru and CO's barrier to burning among O on Rh (with 0.44 of a layer, against the measured 0.5), and the mean absolute error was 0.18 eV (20% of the mean size) in rev-vdW-DF2, 0.33 (37%) in r²SCAN+rVV10, 0.18 (21%) in optB88-vdW and 0.27 (30%) in RPBE. These are too few for a pass.", "A lower arrangement may exist. A fragment that is no step's reactant has seldom had such a start.", "Of 161 random states and tops on covered faces, a search twice as long from another seed found one lower by over 0.1 eV for 29 (18%), by 1.12 eV at most, and only a higher one for 25. It found one for 1 of the 2 that had none.", "In 14 random cases with no spin in the narrower cells, VASP's r²SCAN+rVV10 gave the saddles' heights over their two ends within 0.008 eV of this program's on average (1.0% of their mean size), and 0.04 eV at worst."], "outcome": "On the lowest proposed path DFT found no saddle, and its start relaxed straight to the products. The top is no stationary point: DFT relaxed it with its reacting coordinates held where PET-MAD's path was highest, and with springs on any other bond within the adsorbate that was about to part.", "top_above_the_free_molecule_eV": {"covered": {"r²SCAN+rVV10": 0.56, "optB88-vdW": 0.9, "RPBE": 2.93, "signs": "agree"}}, "in_rev-vdW-DF2": {"apart": {"CH3*": "C to 1 Al"}, "along_the_path": {"top": {"eV_against_the_top_on_the_structures_mesh": 0.0, "parting_Al1–C6_Å": 2.7, "bonded": "Al to 4 Al and 1 Ti; C to 1 Al; Cl to 1 Al"}, "after": {"eV_against_the_top_on_the_structures_mesh": -0.08, "parting_Al1–C6_Å": 3.3, "bonded": "Al to 4 Al and 1 Ti; C to 1 Al; Cl to 1 Al"}}, "at_the_top": {"bonds_to_the_slab_Å": {"Al1–Ti(s)": [2.76], "Al1–Al(s)": [2.78, 2.79, 2.95, 3.01], "C6–Al(s)": [2.04], "Cl10–Al(s)": [2.5]}, "own_bonds_Å": {"Al1–C2": 1.98, "Al1–Cl10": 2.28}, "bader_charge_e": "not given, as its basins were doubtful", "work_function_eV": {"the_layer_alone": 4.46, "with_it": 4.48}, "to_the_nearest_spectators_Å": ["H8–H(l) 1.83", "H3–H(l) 1.99", "H9–H(l) 2.11"], "structure_Å": "Al1 0.00 0.00 1.27; C2 -0.96 0.47 2.94; H3 -1.67 -0.29 3.30; H4 -1.48 1.43 2.89; H5 -0.18 0.56 3.71; C6 1.34 2.27 1.87; H7 1.46 1.46 2.59; H8 0.42 2.81 2.12; H9 2.17 2.96 2.11; Cl10 1.58 -1.31 2.27; Ti(s) 0.08 -0.26 -1.47; Al(s) -1.28 -2.36 -0.09; Al(s) 1.51 1.88 -0.13; Al(s) 1.49 -2.15 -0.09; Al(s) -1.29 1.81 -0.40; H(l) -0.64 3.87 1.07; H(l) -3.62 -0.01 3.05; H(l) 3.47 4.55 1.63"}}, "notes": ["Al(CH3)2Cl* has no energy on this layer, as no calculation of it there had given one.", "On the clean face's lowest proposed path DFT found no saddle, as it only falls towards the products, so there is no top to compare."], "doubts": ["Some of these results are doubtful; see the notes after them."], "notes_on_the_results": {"doubts": ["CH3*, with the layer, moves an atom of the slab by about 1.57 Å, so it doesn't simply lie on the face as that was cut.", "In rev-vdW-DF2 4 of 5 starts of CH3* didn't stay as they were. The lowest of those moved an atom of the surface by 2.1 Å, 1.25 eV below the given state, which may be short-lived.", "The top, with the layer, moves an atom of the slab by about 1.75 Å, so it doesn't simply lie on the face as that was cut.", "The layer itself may not last. In rev-vdW-DF2 a structure of it in which one of the slab's atoms left its site lay 0.73 eV lower, and was set aside."]}, "run_times": ["a search for a fragment's layers with the learned potential PET-MAD (172 atoms): 10,396 s on 16 vCPUs (AMD EPYC).", "anneals by molecular dynamics, and relaxations with a learned potential, and not DFT (132 atoms): 80 s on one shared H100.", "relaxations with a learned potential, and not DFT (132 atoms): 3 s on one shared H100.", "rev-vdW-DF2 relaxation of a slab in our DFT code, 5 runs (132 atoms): 74 to 283 s each on 16 vCPUs (AMD EPYC).", "rev-vdW-DF2 single point on a slab in our DFT code, with a search for lower electronic states, 5 runs (132 to 142 atoms): 18 to 497 s each on 16 vCPUs (AMD EPYC, Intel Xeon).", "a search for a fragment's poses with the learned potential PET-MAD (94 atoms): 1,115 s on 16 vCPUs (Intel Xeon).", "a search for a step's saddles with the learned potential PET-MAD, 2 runs (94 to 142 atoms): 691 to 6,167 s each on 16 vCPUs (AMD EPYC, Intel Xeon).", "a search for a fragment's poses among spectators with the learned potential PET-MAD (142 atoms): 1,124 s on 16 vCPUs (Intel Xeon).", "rev-vdW-DF2 search for a saddle and its ends in our DFT code, with the learned potential PET-MAD choosing the steps (142 atoms): 1,056 s on 16 vCPUs (AMD EPYC).", "r²SCAN+rVV10 single point on a slab in our DFT code, with a search for lower electronic states, 3 runs (132 to 142 atoms): 135 to 167 s each on 16 vCPUs (AMD EPYC).", "optB88-vdW single point on a slab in our DFT code, with a search for lower electronic states, 3 runs (132 to 142 atoms): 51 to 73 s each on 16 vCPUs (AMD EPYC, Intel Xeon).", "RPBE single point on a slab in our DFT code, with a search for lower electronic states, 3 runs (132 to 142 atoms): 29 to 81 s each on 16 vCPUs (AMD EPYC, Intel Xeon).", "rev-vdW-DF2 force constants of an adsorbate by finite differences in our DFT code, 2 runs (142 atoms): 475 to 649 s each on 16 vCPUs (AMD EPYC, Intel Xeon)."]}